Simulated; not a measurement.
{"formula": "CaZrO3", "space_group": "Pnma", "property": "quasiparticle band gap", "method": {"name": "G₀W₀ from r²SCAN, without phonons or spin–orbit coupling, but for the values that name the coupling", "program": "dft", "known_error": "In our tests on 47 oxides of early transition metals, G₀W₀ from r²SCAN was nearly always too wide: by 0.3 eV on average against ten band gaps, and by 1.2 against 37 edges of absorption. With Ti, V or Cr that is probably partly because our basis is incomplete."}, "notes": ["For the gap with spin–orbit coupling, each band edge is moved as the coupling moves it in r²SCAN.", "Excitons absorb light below this gap: by some tens of meV in a covalent semiconductor, by up to several tenths of an eV in an oxide, and by 1 to 4 eV where molecular ions or separate groups, such as NO₂⁻ or VO₄³⁻, hold them.", "The DFT code gives the quasiparticle levels, and our own scripts extrapolate them in plane waves and k-points and interpolate them onto a denser mesh of k-points."], "caution": "The crystal's structure or ground state is in some doubt; see the notes after the results.", "values": {"band_gap_eV": 6.27, "gap_type": "direct", "valence_top_at": "Γ", "conduction_bottom_at": "Γ", "least_direct_gap_eV": 6.27, "numerical_error_eV": 0.09, "quasiparticle_weight_at_valence_top": 0.77, "quasiparticle_weight_at_conduction_bottom": 0.82, "gap_between_the_same_states_in_r²SCAN_eV": 4.58, "gap_between_the_same_states_with_bare_exchange_eV": 15.0, "band_gap_with_spin_orbit_eV": 6.26, "least_direct_gap_with_spin_orbit_eV": 6.26}, "structure": {"cell": {"a": 5.771, "b": 8.013, "c": 5.579}, "sites": [["Ca", "4c", 0.0516, 0.25, 0.4862], ["Zr", "4a", 0, 0, 0], ["O", "4c", 0.4583, 0.25, 0.6078], ["O", "8d", 0.2002, 0.5573, 0.6975]], "relaxed_in": "r²SCAN", "starting_structure": "a measured one from the Crystallography Open Database"}, "ground_state": {"method": "r²SCAN", "program": "dft", "energy_above_hull_meV_per_atom": 0, "band_gap_eV": 4.58, "magnetic_order": "none"}, "notes_on_the_results": {"notes": ["On 32 k-points, with the screening and the empty bands cut off at 100 eV, G₀W₀'s gap is an unconverged 5.88 eV. Extrapolating the mesh, from 8 and 32 points, changes that by 0.00 eV. Extrapolating the basis, by runs with harder PAW files and cutoffs of up to 260 eV on a coarser mesh, and by a remainder that is fitted to higher cutoffs in small cells, changes it by +0.39 eV. The numerical error is about ±0.09 eV, mostly from the basis.", "Spin–orbit coupling changes r²SCAN's gap by under 0.02 eV.", "The remaining notes are on the crystal's structure and ground state.", "Learned potentials relaxed some other structures of this formula and put them higher, and DFT didn't calculate them, so one may still be lower."]}, "run_times": {"this_property": ["G₀W₀@r²SCAN quasiparticle energies with their ground state, 4 runs (20 atoms): from 12 s (2 k-points, 666 bands, 100 eV screening cutoff) to 35 s (2 k-points, 1,321 bands, 165 eV screening cutoff) on 4 vCPUs (AMD EPYC), summing to 98 s.", "G₀W₀@r²SCAN quasiparticle energies with their ground state, 2 runs (20 atoms): 28 s (2 k-points, 2,536 bands, 260 eV screening cutoff) and 33 s (32 k-points, 666 bands, 100 eV screening cutoff) on 16 vCPUs (AMD EPYC).", "r²SCAN single point with band energies (20 atoms, 36 k-points, bands at 6 k-points): 12 s on 16 vCPUs (Intel Xeon).", "r²SCAN+SOC single point with band energies (20 atoms, 36 k-points, with a search for the band edges over many further k-points): 12 s on 16 vCPUs (AMD EPYC).", "Together these used 29 vCPU-minutes."]}}